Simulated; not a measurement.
{"formula": "Y4Mo2Si3C3", "space_group": "C2/c", "property": "relaxed structure and formation energy", "method": {"name": "r²SCAN", "program": "dft", "known_error": "On alloys and other crystals with few anions or none in our tests, it missed measured formation enthalpies by 0.05 eV per atom and volumes by 1.5% on average. Its competing phases and elements may have used any of our builds. Put on one zero, their energies agreed within 0.13 meV per atom in nine of ten, but about one magnetic run in fifty ended in another state."}, "notes": ["A learned potential took the relaxation's first steps, and DFT finished it. No distortion of lower symmetry was looked for, except any that an order of spins or orbitals brings, so the crystal may be unstable against one.", "The hull is built from a list of measured and predicted phases of these elements, in the same method. Most of those were relaxed by a learned potential and then loosely by DFT, which in a few left the potential's cell as it was.", "In our tests the cohesive energies of 22 transition metals missed by 0.4 eV per atom on average, and a compound carries its elements' errors in proportion.", "The states at the Fermi level are averaged over about 0.1 eV.", "A label such as Y1 counts that element's sites, in the structure's order.", "The formation energy is relative to hcp Y (ferromagnetic in r²SCAN, unlike the real metal; the moments lower that metal by about 40 meV per Y atom), bcc Mo, diamond Si and graphite.", "Our list of phases has no other structure of this formula, so none was compared."], "values": {"formation_energy_eV_per_atom": -0.564, "energy_above_hull_meV_per_atom": 78, "cohesive_energy_eV_per_atom": 5.95, "band_gap_eV": 0.0, "states_at_fermi_level_per_eV_per_atom": 0.36, "unenhanced_sommerfeld_coefficient_mJ_per_K2_per_mol_of_atoms": 0.84, "density_g_per_cm3": 5.51, "volume_Å3_per_atom": 16.77, "magnetic_order": "none", "dimensions_of_bonding": 3, "is_polar": false, "nearest_neighbours_Å": {"Mo–C": 2.12, "Si–Si": 2.4, "Y–C": 2.44}, "neighbours": {"Y1 and Y2": "3 C at 2.44 to 2.52 Å, 3 Si at 2.98 to 3.05 Å, 4 Mo at 3.14 to 3.53 Å and 5 Y at 3.33 to 3.51 Å", "Mo": "3 C (1 at 2.12, 1 at 2.13 and 1 at 2.15 Å), 3 Si (1 at 2.69 and 2 at 2.72 Å), 1 Mo at 2.94 Å and 8 Y at 3.14 to 3.53 Å", "Si1 and Si2": "2 Si at 2.40 to 2.43 Å (60 to 61° apart), 2 Mo at 2.69 to 2.72 Å and 4 Y at 2.98 to 3.05 Å", "C1": "2 Mo at 2.15 Å (180° apart) and 4 Y (2 at 2.44 and 2 at 2.46 Å) [CMo₂Y₄ octahedron, angles 86 to 94°]", "C2": "2 Mo at 2.12 and 2.13 Å (88° apart) and 4 Y (2 at 2.44, 1 at 2.50 and 1 at 2.52 Å) [CMo₂Y₄ octahedron, angles 85 to 101°]"}, "lowest_mixture_of_other_formulas": [{"formula": "Y2Mo2Si2C", "space_group": "C2/m", "share_of_atoms": 0.583, "formation_energy_eV_per_atom": -0.666, "structure_is_from": "Alexandria"}, {"formula": "Y3Si2C2", "space_group": "Imma", "share_of_atoms": 0.278, "formation_energy_eV_per_atom": -0.694, "structure_is_from": "our own calculations"}, {"formula": "Y4C7", "space_group": "P2_1/c", "share_of_atoms": 0.131, "formation_energy_eV_per_atom": -0.451, "structure_is_from": "the Materials Project"}, {"formula": "SiC", "space_group": "P6_3mc", "share_of_atoms": 0.008, "formation_energy_eV_per_atom": -0.3, "structure_is_from": "the Materials Project"}], "energy_above_that_mixture_meV_per_atom": 78}, "structure": {"cell": {"a": 10.14, "b": 5.93, "c": 13.817, "beta": 104.4}, "sites": [["Y", "8f", 0.1184, 0.0752, 0.1059], ["Y", "8f", 0.2098, 0.0894, 0.3939], ["Mo", "8f", 0.0638, 0.4109, 0.9233], ["Si", "4e", 0, 0.8176, 0.25], ["Si", "8f", 0.1193, 0.4678, 0.2481], ["C", "4c", 0.25, 0.25, 0], ["C", "8f", 0.0749, 0.2753, 0.5]], "relaxed_in": "r²SCAN", "before_relaxation": {"source": "a calculated one from the Open Quantum Materials Database", "space_group": "C2/c", "cell": {"a": 10.147, "b": 5.932, "c": 13.849, "beta": 104.34}, "sites": [["Y", "8f", 0.1185, 0.0752, 0.106], ["Y", "8f", 0.2099, 0.0887, 0.3937], ["Mo", "8f", 0.0637, 0.4112, 0.9232], ["Si", "4e", 0, 0.819, 0.25], ["Si", "8f", 0.1203, 0.4659, 0.248], ["C", "4c", 0.25, 0.25, 0], ["C", "8f", 0.0752, 0.2746, 0.5]]}}, "notes_on_the_results": {"notes": ["Through its 3 C, each Y shares edges with 2 Y and 1 Mo, and corners with 5 Y (Y–C–Y 85 to 180°) and 4 Mo. Through its 3 C, Mo shares edges with 2 Y and 1 Mo, and corners with 8 Y and 1 Mo (Mo–C–Mo 180°). That count leaves out Si.", "No lower state came from starting with parallel or opposed spins."]}, "run_times": {"relaxation_and_ground_state": ["The learned potential PET-MAD, first guess at the structure, which DFT may not use (24 atoms): 8 s on 4 vCPUs (AMD EPYC).", "r²SCAN single point (24 atoms, 24 k-points, spin-polarised): 41 s on 4 vCPUs (Intel Xeon).", "r²SCAN single point, 11 runs: from 9 s (24 atoms, 96 k-points, light settings) to 45 s (48 atoms, 48 k-points, spin-polarised, light settings) on 16 vCPUs (Intel Xeon), summing to 4.3 min.", "r²SCAN relaxation (24 atoms, 96 k-points, 5 steps): 27 s on 16 vCPUs (Intel Xeon).", "r²SCAN single point with band energies (24 atoms, 120 k-points, bands at 169 k-points): 36 s on 16 vCPUs (Intel Xeon).", "Together these used 88 vCPU-minutes."]}}